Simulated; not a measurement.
{"formula": "Sr3MgSn6", "space_group": "R-3c", "property": "relaxed structure and formation energy", "method": {"name": "r²SCAN", "program": "dft", "known_error": "On alloys and other crystals with few anions or none in our tests, it missed measured formation enthalpies by 0.05 eV per atom and volumes by 1.5% on average. Its competing phases and elements may have used any of our builds. Put on one zero, their energies agreed within 0.13 meV per atom in nine of ten, but about one magnetic run in fifty ended in another state."}, "notes": ["A learned potential took the relaxation's first steps, and DFT finished it. No distortion of lower symmetry was looked for, except any that an order of spins or orbitals brings, so the crystal may be unstable against one.", "The values with spin–orbit coupling rest on a further run, with no atom moved. All the others leave it out.", "The hull is built from a list of measured and predicted phases of these elements, in the same method. Most of those were relaxed by a learned potential and then loosely by DFT, which in a few left the potential's cell as it was.", "The states at the Fermi level are averaged over about 0.1 eV.", "The formation energy is relative to fcc Sr (ferromagnetic in r²SCAN, unlike the real metal; the moments lower that metal by about 8 meV per Sr atom), hcp Mg and grey Sn.", "Our list of phases has no other structure of this formula, so none was compared.", "r²SCAN puts grey tin, the reference for Sn, about 0.1 eV per atom too far below white tin, the metal (against the real difference in Mehl et al., arXiv:2010.07168). So a metal's formation energy can be about 0.1 eV too high for each Sn atom, as our fit to measured intermetallics also finds, with a wide scatter. That changes its energy above the hull only where elemental Sn is a competing phase."], "structure": {"cell": {"a": 12.881, "c": 12.74}, "sites": [["Sr", "18e", 0.4355, 0, 0.25], ["Mg", "6b", 0, 0, 0], ["Sn", "36f", 0.067, 0.209, 0.3437]], "relaxed_in": "r²SCAN", "before_relaxation": {"source": "a calculated one from the Alexandria database", "space_group": "R-3c", "cell": {"a": 12.927, "c": 12.781}, "sites": [["Sr", "18e", 0.4348, 0, 0.25], ["Mg", "6b", 0, 0, 0], ["Sn", "36f", 0.0684, 0.2066, 0.3435]]}}, "values": {"formation_energy_eV_per_atom": -0.495, "energy_above_hull_meV_per_atom": 85, "cohesive_energy_eV_per_atom": 3.16, "band_gap_eV": 0.0, "states_at_fermi_level_per_eV_per_atom": 0.42, "unenhanced_sommerfeld_coefficient_mJ_per_K2_per_mol_of_atoms": 1.0, "density_g_per_cm3": 5.44, "volume_Å3_per_atom": 30.51, "magnetic_order": "none", "formation_energy_with_spin_orbit_eV_per_atom": -0.497, "band_gap_with_spin_orbit_eV": 0.0, "states_at_fermi_level_with_spin_orbit_per_eV_per_atom": 0.43, "dimensions_of_bonding": 3, "is_polar": false, "nearest_neighbours_Å": {"Sn–Sn": 2.82, "Mg–Sn": 3.1, "Sr–Sn": 3.37}, "neighbours": {"Sr": "10 Sn at 3.37 to 3.83 Å", "Mg": "6 Sn at 3.10 Å [octahedron, angles 83 to 97°]", "Sn": "2 Sn at 2.82 and 2.95 Å, 1 Mg at 3.10 Å and 5 Sr at 3.37 to 3.83 Å"}, "shortest_distances_of_other_pairs_Å": {"Sr–Mg": 3.96}, "lowest_mixture_of_other_formulas": [{"formula": "SrSn2", "space_group": "P6_3mc", "share_of_atoms": 0.75, "formation_energy_eV_per_atom": -0.604, "structure_is_by_analogy": true}, {"formula": "SrMg2Sn2", "space_group": "I4/mmm", "share_of_atoms": 0.25, "formation_energy_eV_per_atom": -0.506, "structure_is_from": "OQMD"}], "energy_above_that_mixture_meV_per_atom": 85}, "notes_on_the_results": {"notes": ["No moments survive from a start with parallel spins."]}, "run_times": {"relaxation_and_ground_state": ["The learned potential PET-MAD, first guess at the structure, which DFT may not use (20 atoms): 12 s on 4 vCPUs (AMD EPYC).", "r²SCAN single point, 2 runs (20 atoms): 28 s (4×4×4 k-mesh, light settings) and 49 s (3×3×3 k-mesh, spin-polarised) on 4 vCPUs (Intel Xeon).", "r²SCAN single point, 2 runs (20 atoms): 11 s (4×4×4 k-mesh, spin-polarised, light settings) and 17 s (160 k-points) on 16 vCPUs.", "r²SCAN relaxation (20 atoms, 80 k-points, 5 steps): 20 s on 16 vCPUs (Intel Xeon).", "r²SCAN single point with band energies (20 atoms, 108 k-points, bands at 63 k-points): 33 s on 16 vCPUs (Intel Xeon).", "r²SCAN single point with density of states (20 atoms, 54 k-points, 432-point k-mesh for the density of states): 25 s on 16 vCPUs (Intel Xeon).", "r²SCAN+SOC single point with density of states (20 atoms, 54 k-points, 432-point k-mesh for the density of states): 60 s on 16 vCPUs (AMD EPYC).", "Together these used 50 vCPU-minutes."]}}